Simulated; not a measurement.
{"material": "amorphous Ge₁₂Te₈₈", "nominal_atomic_percent": {"Ge": 12.0, "Te": 88.0}, "how_its_cells_were_made": "A learned potential (a NEP) cooled 6 melts of about 100 atoms (starting temperature 1200 K) at 0.7 K/ps, under 0.3 GPa, and another, PET-MAD, annealed them. VASP, in r²SCAN+rVV10 without spin, then relaxed each glass's atoms and volume at 0 K. The melts were cooled under a load, which was chosen to bring six trial glasses near their measured densities. So fast a quench leaves more disorder than a real glass has, and the composition may really crystallise or unmix.", "cell": "Number 4 of 6. One cell's values scatter about the glass's.", "atoms_in_the_cell": {"Ge": 12, "Te": 88}, "structure": {"method": "A learned potential's quench, last relaxed in r²SCAN+rVV10 by our DFT code.", "cubic_cell_side_angstrom": 15.328, "positions_angstrom": {"Ge": [[14.54, 4.61, 12.02], [3.55, 11.18, 3.2], [12.48, 5.1, 4.02], [1.72, 15.26, 11.07], [0.32, 11.85, 11.7], [13.29, 11.97, 5.38], [13.14, 11.15, 1.53], [5.95, 10.97, 10.33], [6.74, 13.86, 8.64], [11.18, 8.93, 5.57], [0.9, 7.71, 12.0], [14.4, 8.29, 3.85]], "Te": [[1.22, 1.37, 13.26], [3.86, 8.63, 2.88], [5.04, 4.01, 1.62], [11.53, 11.79, 3.49], [2.62, 13.05, 12.14], [3.4, 9.32, 0.1], [4.58, 12.4, 8.62], [5.02, 10.26, 12.68], [4.54, 14.52, 1.48], [7.99, 4.83, 9.73], [12.83, 5.35, 10.21], [5.96, 0.58, 5.57], [11.52, 9.49, 0.3], [0.53, 2.4, 8.5], [13.96, 2.27, 13.01], [11.03, 3.92, 13.27], [2.01, 11.45, 5.4], [8.47, 6.3, 6.88], [15.0, 14.68, 9.55], [8.01, 12.64, 10.62], [6.76, 2.52, 7.46], [5.77, 12.2, 4.24], [7.75, 3.16, 12.16], [15.21, 10.19, 13.57], [7.77, 10.78, 2.62], [2.43, 2.97, 1.8], [4.96, 3.34, 12.36], [10.8, 3.63, 0.97], [5.04, 7.37, 10.97], [12.6, 15.15, 0.99], [0.84, 6.28, 4.38], [5.29, 5.15, 9.17], [3.09, 1.22, 9.2], [2.04, 4.75, 7.96], [10.07, 13.91, 0.8], [6.81, 8.77, 9.18], [13.87, 9.51, 6.2], [1.62, 5.01, 11.2], [2.72, 12.48, 1.07], [5.82, 14.39, 12.4], [3.05, 0.64, 3.33], [8.09, 8.46, 5.05], [4.6, 1.14, 14.07], [9.96, 8.04, 11.15], [2.74, 3.99, 5.32], [10.42, 15.0, 12.86], [2.34, 7.95, 7.36], [13.15, 0.48, 5.94], [11.21, 6.68, 7.16], [13.78, 4.25, 1.85], [14.23, 6.55, 13.84], [8.02, 14.22, 6.37], [7.38, 6.26, 13.9], [14.92, 1.84, 2.53], [3.65, 13.84, 5.8], [11.94, 7.51, 3.04], [5.64, 5.28, 4.04], [0.01, 9.9, 2.05], [11.91, 13.04, 7.37], [10.35, 15.22, 10.12], [7.25, 1.67, 2.54], [12.06, 2.07, 9.68], [7.4, 7.98, 0.79], [13.65, 13.53, 11.65], [7.07, 12.13, 0.25], [7.9, 0.39, 13.89], [8.05, 6.16, 2.8], [10.15, 6.53, 13.62], [14.0, 13.01, 15.21], [0.24, 2.0, 5.57], [8.11, 10.59, 7.0], [2.62, 9.09, 9.9], [15.23, 13.41, 4.59], [4.24, 9.5, 6.06], [1.0, 5.79, 0.18], [3.21, 6.85, 14.22], [9.45, 0.04, 3.12], [6.19, 0.9, 9.7], [14.17, 7.87, 9.96], [14.09, 5.52, 6.06], [10.4, 3.6, 4.02], [0.32, 10.85, 9.3], [10.82, 11.39, 13.76], [8.04, 3.21, 0.33], [12.3, 9.43, 11.62], [11.33, 2.31, 7.02], [7.98, 10.54, 13.5], [10.7, 10.57, 8.07]]}}, "density": {"method": "The volume that VASP's r²SCAN+rVV10 gave after the learned potential's quench.", "known_error": "It was about 4% under the measured density in 32 chalcogenide glasses and films.", "g_per_cm3": 5.58}, "thermal_conductivity": {"method": "Calculated by the harmonic theory of Allen and Feldman, in r²SCAN+rVV10 without spin, by our plane-wave PAW DFT code. That relaxed the cell's atoms again at its volume, to 0.003 eV/Å, and found its force constants by perturbation theory, at 300 eV and Γ. They were interpolated to 4×4×4 wavevectors. The long-ranged forces of the Born charges are left out in this cell, where the filled and empty levels at that k-point, which may be a defect's, lie within 0.5 eV, and the levels there are smeared by 0.05 eV. A mode's diffusivity sums its couplings to the others by the heat flux, and we gave that sum's delta function a Gaussian's standard deviation of 0.25 meV, which is four spacings of the lower half of the modes. The modes have Bose–Einstein statistics, and the structure is frozen at every temperature. Anharmonicity, the long free paths of sound waves, any electrons' heat and a film's interfaces are left out.", "known_error": "It usually reads low, and it failed its check on changes. For about 35 chalcogenide glasses and films at room temperature, it gave a median of about 0.75 of the measured value, and 0.6 to 1.15 for eight in ten. Most bulk selenides read about 0.7, as did Ge₂Sb₂Te₅, the best-measured film, while one laboratory's films and two Te-rich glasses mostly read high. It followed the changes among bulk Ge–Ga–Se glasses, but among like tellurides it did worse than assuming none. Other temperatures are unchecked, and many such glasses soften or crystallise below 600 K.", "cautions": ["Some of these results are doubtful; see the notes after them."], "at_300_k_w_per_m_k": 0.133, "along_x_y_and_z_at_300_k_w_per_m_k": [0.118, 0.148, 0.134], "by_temperature_w_per_m_k": {"100 K": 0.127, "150 K": 0.131, "200 K": 0.132, "250 K": 0.133, "300 K": 0.133, "400 K": 0.133, "500 K": 0.134, "600 K": 0.134}, "notes_on_the_results": {"cautions": ["In this cell, some interpolated modes away from Γ are imaginary, and are left out."]}}, "run_times": ["r²SCAN+rVV10 relaxation, perturbation theory and Allen–Feldman sums in our DFT code (100 atoms): 3,955 s on 16 vCPUs (AMD EPYC)."]}